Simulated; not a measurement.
{"material": "amorphous SiO₂/largely crystalline HfO₂ with an oxide layer of 75% P and 25% Ge", "family": "dipole layers between amorphous silica and largely crystalline hafnia", "design": {"dopant": "P", "codopant": "Ge", "share": 25}, "added_cations_1e14_per_cm2": {"Ge": 1.81, "P": 5.44}, "method": "Learned potentials made this structure. NEP89 quenched the two films, and PET-MAD relaxed them, and then, with every mass set to 25 u, melted the middle of the stack at 5000 K, held it at 3200 K for 4.5 ps, cooled it to 1400 K in 9 ps and then to 100 K, and relaxed it. r²SCAN at 500 eV (PAW, Γ point, dipole correction) then relaxed it for up to 12 steps, towards 0.12 eV/Å. Atoms tagged 0 stayed where the potentials put them, and those tagged 2 moved as one body. The undoped stacks' and crystalline oxides' values were calculated beforehand in the DFT code, with the same PAW files. A threshold shift is the vacuum step of a blank, which is the same stack with a layer of HfO₂, less this stack's. In trials with P alone, no chain of bonds joined the silica to the hafnia in 3 of 16 cells. The shift of such a cell is that of two separate faces with the oxide between them, and not of a bonded gate stack.", "check_against_measurements": "This method missed its check: for six elements, differences between mean shifts were 0.32 V off, where 0.25 was allowed and predicting no change gives 0.44. That supports a large change's direction, and not its size. The other quantities are unchecked. No measured shift was compared for Ge. No measured shift was compared for P.", "limits": "There is no silicon channel, gate metal or fixed charge, and the layer was put at the interface by hand. The potentials have no explicit long-range electrostatics. PET-MAD's energies favour large dipoles more than r²SCAN's do, so it probably exaggerates differences between layers. The slab's free faces can set its gap. The melt's height is fixed by an assumed volume for each oxide, which the added thickness mostly repeats.", "note": "This is one small glass. Its step scatters from glass to glass by 0.6 to 1.2 V, depending on the layer, so only the mean of many is a prediction. A state's shares are as the DFT code divides it among the atoms, and another division would give other shares.", "zero_of_the_shifts": "The blank only adds HfO₂ to HfO₂, which should shift nothing, yet its vacuum step lies 0.26 ± 0.05 V from that of the stack with no layer, for an unknown cause. So the zero of these shifts is unsure by about that much, and those from the blank were mostly more negative than the measured ones. This layer's mean shift is negative from the blank and positive from the stack with no layer, so the calculation doesn't show which way it moves a threshold.", "threshold_shift_of_all_cells_V": {"mean": -0.185, "standard_error": 0.107, "cells": 119, "mean_from_the_stack_with_no_layer": 0.08}, "r2SCAN": {"vacuum_step_hafnia_less_silica_eV": 0.111, "slab_gap_eV": 3.664, "highest_filled_state_shares": {"O": 0.95, "Si": 0.0, "Hf": 0.05, "P": 0.0, "Ge": 0.0}, "lowest_empty_state_shares": {"O": 0.63, "Si": 0.12, "Hf": 0.01, "P": 0.04, "Ge": 0.21}, "threshold_shift_V": -2.034, "largest_force_left_eV_per_angstrom": 0.117, "dopants": {"Ge": {"effective_coordination_number": 4.48, "oxygen_bond_angstrom": 1.791, "share_of_its_oxygens_on_Si": 0.22, "share_of_its_oxygens_on_Hf": 0.33}, "P": {"effective_coordination_number": 3.89, "oxygen_bond_angstrom": 1.535, "share_of_its_oxygens_on_Si": 0.26, "share_of_its_oxygens_on_Hf": 0.43}}, "Si_O_Si_bridges": 44, "oxygens_on_one_Si": 8, "O_O_bonds": 0}, "structure_from_the_learned_potentials": {"cell_angstrom": [10.5, 10.5, 30.0], "elements": "O O O O O Si O Si O O O O Si O Si O Si O Si O O O O Si O Si Si Si O Si O O O Si O Si Si O Si Si O O Si O O Si O Si O O O O O O O Si Si O O O O Si O O O O O O Si O O Si O O O O Hf O Hf Hf Hf Hf O O O O O O O Hf O O O O O O Hf O Hf Hf O O O O O O Hf O O O O Hf O Hf O O O Hf O Hf O O O O Hf O O O O O Hf Hf Hf O O Hf Hf O O Hf O Hf Hf Hf O O O P O O O O P O Ge Ge O O O O O O O P O P O O O P P", "tags": "111010001010100110011111111010010001111111010010001100111010000001000010112111222221212221211121221211112122112121212222221122122212111112112112111111111111111111111111111", "positions_angstrom": [[5.107, 0.87, 10.671], [2.25, 8.009, 10.086], [6.379, 5.406, 12.981], [7.817, 4.798, 7.996], [1.302, 1.806, 13.454], [1.522, 1.25, 6.246], [5.402, 3.393, 7.739], [4.64, 0.647, 6.377], [5.637, 7.778, 14.052], [2.52, 8.545, 5.426], [4.04, 4.658, 9.789], [1.077, 5.396, 6.726], [4.808, 10.428, 9.38], [9.558, 6.74, 7.958], [8.636, 4.002, 6.84], [8.028, 9.397, 10.098], [1.317, 8.932, 11.053], [3.071, 0.876, 6.132], [10.462, 2.067, 8.599], [1.742, 9.787, 14.165], [1.639, 4.829, 10.981], [7.494, 6.875, 9.5], [3.759, 0.92, 13.074], [0.154, 4.182, 10.82], [9.354, 0.951, 9.031], [0.481, 8.852, 13.743], [2.196, 0.484, 13.118], [1.106, 8.886, 6.143], [6.665, 7.756, 11.723], [4.436, 5.568, 5.744], [0.708, 10.421, 5.683], [0.394, 2.841, 9.942], [4.964, 9.688, 5.743], [10.241, 6.297, 6.538], [1.336, 2.779, 5.64], [6.929, 8.233, 10.199], [5.232, 4.27, 13.14], [9.667, 9.803, 13.627], [4.447, 1.768, 11.84], [9.289, 10.344, 10.185], [3.879, 4.859, 12.435], [9.548, 5.14, 10.095], [2.011, 4.146, 6.272], [0.075, 9.393, 10.151], [1.316, 8.785, 7.77], [4.153, 4.334, 8.224], [3.211, 2.646, 11.212], [5.995, 3.208, 6.215], [0.04, 7.7, 5.76], [4.352, 5.691, 7.365], [0.808, 8.093, 12.35], [8.934, 1.682, 13.809], [7.597, 3.036, 6.109], [9.241, 5.176, 5.871], [3.205, 10.16, 9.31], [3.154, 4.268, 11.097], [6.697, 6.99, 13.116], [9.753, 3.099, 7.581], [1.908, 10.321, 11.666], [5.626, 4.54, 5.35], [3.855, 8.33, 7.664], [4.02, 8.399, 6.035], [4.667, 7.1, 5.298], [5.421, 1.825, 5.611], [1.115, 1.322, 7.791], [5.621, 9.01, 9.6], [2.792, 3.655, 7.626], [5.012, 0.698, 7.961], [2.661, 8.774, 8.687], [3.067, 4.83, 5.23], [5.542, 2.845, 12.405], [8.626, 5.834, 8.926], [4.337, 9.482, 18.669], [6.139, 2.805, 20.654], [2.236, 2.014, 24.768], [7.234, 5.11, 19.145], [4.197, 9.407, 20.602], [5.523, 0.473, 21.116], [7.486, 8.411, 24.341], [2.234, 5.825, 23.246], [0.485, 8.412, 24.344], [0.486, 3.161, 24.343], [7.486, 6.938, 22.953], [2.484, 0.593, 21.092], [0.485, 9.663, 22.759], [9.574, 3.109, 20.448], [0.486, 1.69, 22.954], [5.736, 7.266, 24.767], [0.486, 4.413, 22.761], [7.417, 6.962, 20.388], [9.233, 9.705, 24.715], [10.033, 7.427, 18.49], [2.079, 5.617, 21.251], [1.739, 5.689, 18.852], [9.234, 2.014, 24.767], [4.961, 1.968, 16.248], [3.986, 8.411, 24.345], [7.484, 1.689, 22.953], [4.09, 0.272, 17.285], [5.735, 5.825, 23.245], [7.101, 7.363, 18.383], [3.949, 4.06, 19.785], [5.789, 5.854, 21.154], [9.193, 5.709, 15.612], [2.235, 7.265, 24.77], [4.542, 6.208, 18.343], [5.734, 0.576, 23.243], [9.235, 7.264, 24.769], [4.032, 1.516, 18.79], [9.213, 0.589, 21.116], [3.983, 4.411, 22.762], [0.546, 1.304, 20.466], [7.485, 9.662, 22.758], [2.788, 5.952, 17.05], [3.983, 9.661, 22.76], [5.075, 3.948, 14.711], [2.233, 9.706, 24.718], [2.234, 0.576, 23.244], [0.486, 6.939, 22.954], [9.235, 0.576, 23.242], [5.735, 2.015, 24.768], [5.734, 4.457, 24.72], [10.151, 9.992, 17.08], [9.038, 5.69, 21.058], [7.485, 3.161, 24.344], [3.985, 1.689, 22.955], [10.239, 3.482, 15.214], [3.985, 6.938, 22.957], [7.483, 4.412, 22.76], [2.232, 4.456, 24.72], [7.714, 3.874, 20.687], [9.235, 5.825, 23.245], [7.43, 10.201, 20.545], [10.002, 4.324, 17.6], [7.586, 10.35, 18.616], [4.136, 2.298, 20.538], [3.9, 5.857, 20.35], [9.235, 4.454, 24.717], [2.983, 7.827, 20.373], [8.63, 8.74, 18.018], [5.736, 9.707, 24.717], [0.589, 4.567, 20.382], [1.36, 7.775, 19.056], [3.985, 3.16, 24.345], [1.682, 2.966, 20.517], [10.102, 3.836, 12.326], [2.073, 0.289, 17.009], [4.908, 3.486, 16.211], [6.007, 8.484, 20.72], [8.418, 8.11, 16.023], [7.263, 10.404, 13.094], [3.793, 6.853, 15.465], [5.088, 7.66, 15.528], [0.376, 1.549, 18.425], [10.343, 2.726, 13.639], [6.212, 5.841, 17.804], [3.577, 4.054, 16.659], [6.144, 6.691, 16.153], [9.236, 0.674, 11.609], [8.236, 7.065, 13.762], [1.164, 5.38, 15.944], [2.218, 7.837, 17.384], [0.0, 7.637, 14.728], [10.347, 4.682, 16.222], [8.576, 8.566, 20.214], [0.769, 0.191, 17.828], [1.013, 9.895, 19.184], [6.071, 4.156, 16.993], [4.942, 9.064, 16.066], [9.056, 7.164, 15.076], [8.644, 0.349, 13.035]]}, "structure_after_r2SCAN": {"cell_angstrom": [10.5, 10.5, 30.0], "elements": "O O O O O Si O Si O O O O Si O Si O Si O Si O O O O Si O Si Si Si O Si O O O Si O Si Si O Si Si O O Si O O Si O Si O O O O O O O Si Si O O O O Si O O O O O O Si O O Si O O O O Hf O Hf Hf Hf Hf O O O O O O O Hf O O O O O O Hf O Hf Hf O O O O O O Hf O O O O Hf O Hf O O O Hf O Hf O O O O Hf O O O O O Hf Hf Hf O O Hf Hf O O Hf O Hf Hf Hf O O O P O O O O P O Ge Ge O O O O O O O P O P O O O P P", "tags": "111010001010100110011111111010010001111111010010001100111010000001000010112111222221212221211121221211112122112121212222221122122212111112112112111111111111111111111111111", "positions_angstrom": [[5.088, 0.872, 10.65], [2.248, 8.005, 10.074], [6.372, 5.387, 12.879], [7.817, 4.798, 7.996], [1.26, 1.792, 13.407], [1.522, 1.25, 6.246], [5.402, 3.393, 7.739], [4.64, 0.647, 6.377], [5.566, 7.731, 13.953], [2.52, 8.545, 5.426], [4.031, 4.662, 9.781], [1.077, 5.396, 6.726], [4.79, 10.423, 9.375], [9.558, 6.74, 7.958], [8.636, 4.002, 6.84], [7.967, 9.421, 9.978], [1.276, 8.89, 11.042], [3.071, 0.876, 6.132], [10.462, 2.067, 8.599], [1.715, 9.77, 14.129], [1.621, 4.834, 10.949], [7.482, 6.878, 9.456], [3.71, 0.895, 13.018], [0.138, 4.18, 10.818], [9.376, 0.923, 8.995], [0.46, 8.822, 13.725], [2.146, 0.466, 13.077], [1.106, 8.886, 6.143], [6.686, 7.755, 11.675], [4.436, 5.568, 5.744], [0.708, 10.421, 5.683], [0.377, 2.842, 9.937], [4.964, 9.688, 5.743], [10.241, 6.297, 6.538], [1.336, 2.779, 5.64], [6.903, 8.232, 10.158], [5.218, 4.268, 13.1], [9.651, 9.772, 13.556], [4.412, 1.765, 11.815], [9.265, 10.31, 10.139], [3.85, 4.854, 12.416], [9.54, 5.144, 10.091], [2.011, 4.146, 6.272], [0.009, 9.299, 10.143], [1.316, 8.785, 7.77], [4.153, 4.334, 8.224], [3.182, 2.645, 11.175], [5.995, 3.208, 6.215], [0.04, 7.7, 5.76], [4.352, 5.691, 7.365], [0.806, 8.044, 12.342], [8.901, 1.646, 13.75], [7.597, 3.036, 6.109], [9.241, 5.176, 5.871], [3.185, 10.173, 9.288], [3.132, 4.267, 11.084], [6.672, 6.971, 13.059], [9.753, 3.099, 7.581], [1.833, 10.305, 11.626], [5.626, 4.54, 5.35], [3.855, 8.33, 7.664], [4.02, 8.399, 6.035], [4.667, 7.1, 5.298], [5.421, 1.825, 5.611], [1.115, 1.322, 7.791], [5.563, 8.986, 9.591], [2.792, 3.655, 7.626], [5.012, 0.698, 7.961], [2.661, 8.774, 8.687], [3.067, 4.83, 5.23], [5.508, 2.838, 12.362], [8.626, 5.834, 8.926], [4.325, 9.486, 18.572], [6.104, 2.815, 20.538], [2.193, 2.019, 24.678], [7.197, 5.136, 19.06], [4.152, 9.412, 20.511], [5.467, 0.494, 21.022], [7.442, 8.417, 24.251], [2.191, 5.83, 23.156], [0.442, 8.418, 24.254], [0.443, 3.166, 24.253], [7.443, 6.944, 22.863], [2.448, 0.594, 20.992], [0.442, 9.668, 22.669], [9.529, 3.104, 20.375], [0.443, 1.695, 22.863], [5.693, 7.272, 24.677], [0.443, 4.418, 22.67], [7.379, 6.982, 20.304], [9.19, 9.711, 24.624], [9.972, 7.451, 18.365], [2.034, 5.643, 21.157], [1.672, 5.679, 18.765], [9.191, 2.019, 24.677], [4.947, 1.972, 16.173], [3.943, 8.416, 24.254], [7.441, 1.694, 22.863], [4.056, 0.272, 17.211], [5.692, 5.83, 23.155], [7.044, 7.39, 18.292], [3.889, 4.063, 19.712], [5.757, 5.858, 21.061], [9.127, 5.704, 15.559], [2.192, 7.27, 24.679], [4.488, 6.205, 18.257], [5.691, 0.581, 23.153], [9.192, 7.27, 24.678], [3.98, 1.52, 18.702], [9.17, 0.593, 21.022], [3.94, 4.416, 22.672], [0.496, 1.312, 20.38], [7.442, 9.667, 22.667], [2.731, 5.932, 17.002], [3.94, 9.666, 22.67], [5.09, 3.959, 14.66], [2.19, 9.712, 24.627], [2.191, 0.581, 23.154], [0.442, 6.944, 22.864], [9.192, 0.582, 23.152], [5.692, 2.021, 24.678], [5.691, 4.462, 24.629], [10.108, 10.022, 16.977], [9.0, 5.706, 20.97], [7.442, 3.166, 24.254], [3.942, 1.694, 22.864], [10.144, 3.465, 15.176], [3.942, 6.943, 22.867], [7.44, 4.417, 22.67], [2.189, 4.461, 24.63], [7.668, 3.886, 20.597], [9.192, 5.831, 23.154], [7.38, 10.226, 20.461], [9.916, 4.329, 17.549], [7.519, 10.382, 18.532], [4.088, 2.299, 20.453], [3.864, 5.858, 20.273], [9.192, 4.46, 24.627], [2.957, 7.83, 20.257], [8.569, 8.773, 17.935], [5.692, 9.712, 24.626], [0.537, 4.566, 20.338], [1.292, 7.766, 18.981], [3.942, 3.166, 24.254], [1.635, 2.972, 20.447], [10.084, 3.818, 12.305], [2.04, 0.279, 16.929], [4.886, 3.487, 16.154], [5.967, 8.505, 20.636], [8.346, 8.125, 15.937], [7.242, 10.355, 13.036], [3.723, 6.837, 15.389], [5.017, 7.639, 15.44], [0.359, 1.558, 18.334], [10.3, 2.705, 13.623], [6.17, 5.857, 17.727], [3.539, 4.048, 16.562], [6.083, 6.682, 16.063], [9.204, 0.638, 11.555], [8.21, 7.051, 13.698], [1.098, 5.348, 15.879], [2.158, 7.818, 17.316], [-0.045, 7.621, 14.704], [10.278, 4.675, 16.177], [8.527, 8.593, 20.107], [0.733, 0.195, 17.74], [0.958, 9.889, 19.089], [6.033, 4.16, 16.944], [4.885, 9.051, 15.949], [9.002, 7.155, 15.028], [8.619, 0.314, 12.985]]}, "run_times": ["melt and quench of 2 cells with the learned potential PET-MAD, 64 runs (171 atoms): 2,592 to 8,457 s each on 4 vCPUs (AMD EPYC, Intel Xeon).", "r²SCAN relaxation, 127 runs (171 atoms): 116 to 1,870 s each on 16 vCPUs (AMD EPYC, Intel Xeon).", "HSE06 single point, 4 runs (171 atoms): 499 to 594 s each on 16 vCPUs (AMD EPYC)."]}